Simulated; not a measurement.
{"formula": "BaFeF4", "space_group": "Cmc2_1", "property": "effective masses", "method": {"name": "r²SCAN+U without spin–orbit coupling or phonons, as the bare bands' conductivity masses, averaged over each edge's carriers at 300 K", "program": "The DFT code and BoltzTraP2 26.3.1"}, "notes": ["A carrier's mass is the harmonic mean over directions.", "The distance to the next band is the least at one k-point, among the states within 0.1 eV of the edge.", "The moments are held in their order, which a real crystal may have lost at 300 K. Another order, even of nearly the same energy, can halve or double a heavy mass.", "Values are capped at 50 mₑ. A heavier mass is only rough, and the interpolation's noise can make it far too light.", "These masses can depend strongly on the U, and with the same U two codes differed by a quarter in one of our tests. Real carriers in such a crystal may hop as small polarons, which are left out.", "The remaining notes are on the crystal's structure and ground state.", "In our tests on five chlorides and bromides, the gap in r²SCAN with a U was up to 1.5 eV too narrow. We have tested no fluoride, whose gap may be several eV too narrow.", "r²SCAN+U can choose the wrong magnetic order, or give one to a crystal that really has none."], "caution": "Some of these results are doubtful; see the notes after them.", "structure": {"cell": {"a": 4.293, "b": 14.907, "c": 5.719}, "sites": [["Ba", "4a", 0, 0.1509, 0], ["Fe", "4a", 0, 0.4124, 0.035], ["F", "4a", 0, 0.0826, 0.5392], ["F", "4a", 0, 0.302, 0.2385], ["F", "4a", 0, 0.3248, 0.7627], ["F", "4a", 0, 0.4677, 0.3867]], "relaxed_in": "r²SCAN+U (U = 2.5 eV on Fe)", "starting_structure": "a measured one from the Crystallography Open Database"}, "values": {"electron_mass_mₑ": 1.0, "electron_masses_by_direction_mₑ": {"along a": 0.97, "along c": 1.0, "along b": 1.1}, "electron_density_of_states_mass_mₑ": 0.87, "effective_density_of_conduction_states_at_300_K_per_cm3": 2.1e+19, "distance_to_the_next_conduction_band_of_its_spin_eV": 0.15, "hole_mass_mₑ": "over 50", "hole_masses_by_direction_mₑ": {"along a": "over 50", "along c": "over 50", "along b": "over 50"}, "hole_density_of_states_mass_mₑ": 40, "effective_density_of_valence_states_at_300_K_per_cm3": 6.2e+21, "distance_to_the_next_valence_band_of_its_spin_eV": 0.0}, "ground_state": {"method": "r²SCAN+U", "program": "dft", "energy_above_hull_meV_per_atom": 0, "magnetic_order": "antiferromagnetic"}, "notes_on_the_results": {"notes": ["Holes: 98 mₑ along a, 1400 along c and 2100 along b, with a harmonic mean of 260. Their density-of-states mass, with all bands and valleys, is 39.6 mₑ. At the edge's own wavevector, the next band of its spin lies 0.02 eV lower. Among the states within 0.1 eV of the edge, that vertical distance falls to zero.", "The magnetic cell is twice as large as the crystal's primitive cell. That folds the bands, so the next band can be the same one, brought from another wavevector."], "on_the_method": {"known_error": "We have no test on magnets or on bands as narrow as its holes', whose masses depend strongly on the functional and the U, and whose real carriers often hop as small polarons."}}, "run_times": {"this_property": ["r²SCAN+U single point with band energies, 5 runs (24 atoms, 120 k-points, spin-polarised): from 63 s (bands at 48 k-points) to 9.3 min (bands at 320 k-points) on 16 vCPUs, summing to 24 min.", "BoltzTraP2, band interpolation and Boltzmann transport (24 atoms, 14 bands, 172 irreducible k-points): 6 s on 4 vCPUs (Intel Xeon).", "Together these used 6.5 vCPU-hours."]}}